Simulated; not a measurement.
{"formula": "PtIrO4", "space_group": "I4_1md", "property": "a calculation that gave no result", "of": {"calculation": "magnetocrystalline anisotropy", "settings": {"functional": "r2SCAN", "self-consistent": false}}, "method": {"name": "magnetocrystalline anisotropy, for the crystal as relaxed in r²SCAN", "program": "dft"}, "notes": ["The remaining notes are on the crystal's structure and ground state.", "r²SCAN can choose the wrong magnetic order, or give one to a crystal that really has none."], "caution": "The crystal's structure or ground state is in some doubt; see the notes after the results.", "structure": {"cell": {"a": 6.391, "c": 6.325}, "sites": [["Pt", "4a", 0, 0, 0], ["Ir", "4a", 0, 0, 0.4964], ["O", "8b", 0, 0.3052, 0.4996], ["O", "8b", 0, 0.3102, 0.9977]], "relaxed_in": "r²SCAN", "starting_structure": "a calculated one from the Alexandria database"}, "ground_state": {"method": "r²SCAN", "program": "dft", "energy_above_hull_meV_per_atom": 23, "magnetic_order": "antiferromagnetic"}, "notes_on_the_results": {"notes": ["The anisotropy is not settled, since second variation couldn't be solved, and self-consistent runs alone aren't made for an order of so low a symmetry. The finest k-mesh has 180 points, with a smearing of 0.1 eV.", "The remaining notes are on the crystal's structure and ground state.", "In r²SCAN, a gap as narrow as this crystal's is often half the real one, or less.", "The moments vanish in a run with spin–orbit coupling, so the magnetic order that is given may exist only without it."]}, "run_times": {"this_calculation": ["r²SCAN single point with force-theorem magnetic anisotropy, stopped by an error (24 atoms, 180 k-points, spin-polarised): 6.3 min on 16 vCPUs (Intel Xeon).", "r²SCAN single point (24 atoms, 180 k-points, spin-polarised): 2.5 min on 16 vCPUs (Intel Xeon).", "pymatgen, Ewald sums of magnetic dipoles: 1 s on 4 vCPUs (Intel Xeon).", "Together these used 2.3 vCPU-hours."]}}